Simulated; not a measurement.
{"what": "Modifying a surface, as before an etch: added F, on bare Si(111), with adatoms and rest atoms (2×2)", "coverage": "30 F atoms in the cell, which is 19.5 per nm², or 5/2 for each (1×1) cell of the unreconstructed face", "series": "The coverage changes, through 2, 4, 6, 8, 12, 16, 18, 24 and 30 in the cell.", "method": "Plane-wave PAW DFT in our DFT code, with a smooth cutoff centred on 570 eV, a Γ-centred 3×3 mesh, a dipole correction, and Gaussian smearing of 0.02 eV, extrapolated to zero. Slabs and gases were relaxed in r²SCAN+rVV10. RPBE, rev-vdW-DF2 and HSE06 are single points on the r²SCAN+rVV10 structures and lattice, and of those only rev-vdW-DF2 has dispersion. The cell keeps the untreated lattice, so a modified layer can be strained. Energies have no zero-point, thermal or spin–orbit terms, and none is a barrier. Each slab's energy had a search for lower electronic states, spin-polarised ones included (a lighter one in HSE06). Each gas is the lowest of a few shapes, in each functional's own lowest spin, which needn't be the measured ground state.", "starting_surface": "H₁₂Si₇₅, over 153.5 Å². The slab was cut from the bulk crystal, with 3 bilayers, adatoms on T4 sites and an H-capped back. The lowest bilayer and its H are held. The (2×2) pattern is a model of the real face's larger 7×7 reconstruction.", "search": "Basin hopping with short anneals, on the learned potentials PET-MAD-XS and PET-MAD-S (1.6), which have no spin, tried 16,047 structures, with the added atoms on the surface, in its bonds and beneath it. From the lowest, 200 more were tried on another learned potential. The surface's own atoms could move, but none was added or lost. A structure didn't count if a molecule had come off, if two like added atoms had bonded, if one lay among the held atoms, or if it stood over 6 Å above the starting top. DFT calculated 20 of them and relaxed 12, with PET-MAD-S choosing the optimiser's steps. The lowest in this cell needn't be the real surface's form, nor one that it can reach.", "known_errors": "This kind's check against measurements passed for structures, and missed for energies and levels. In r²SCAN+rVV10, 25 bond lengths of adatoms on metals, Si and Ge were off by a mean 1.3% (0.03 Å), and the commonest site was right in all 30 layers, though for I on Ni(100) the lowest structure was a rebuilt one, and not the measured overlayer. It overbound H, O, Cl and I on metals by a mean 12% of the bond to the free atom (0.41 eV in 14 cases, against a mark of 8%), and by 28% in the four with a halogen. On those 14, rev-vdW-DF2 erred by 12% and RPBE by 5%. They take the lowest calculated coverage, which can be below the measured one. In r²SCAN+rVV10, eight changes of a work function, ionisation energy or electron affinity were off by a mean 38% (0.51 eV, against a mark of 25%), and 11 of 12 measured signs were right. The largest error was 87% (2.6 eV), for O on diamond, where the search found a rebuilt layer that the real surface needn't have. No binding energy was checked on a semiconductor. Against nine measured enthalpies of reactions among main-group gases, the bare electronic energies were off by a mean 2% (0.16 eV) in r²SCAN+rVV10, 8% in RPBE, 5% in rev-vdW-DF2 and 2% in HSE06. Against four of tungsten's fluorides, which also lack spin–orbit coupling, r²SCAN+rVV10 overbound by a mean 7% (0.9 eV). Removal energies haven't been checked against measurements, and aren't etch rates. They can jump by several eV between coverages, with how well the hole heals. Of about 1,600 whose remaining atoms another calculation also reached, a fifth were over 10% lower with the rest in its lowest known form. RPBE's removal energies can be far below the others'. In one test each on Si, TiN and HfO₂, relaxing the slabs in RPBE at its own volume raised them by 1, 5 and 19% (up to 0.65 eV), which closed under a fifth of that difference. A second search, twice as hard and from another seed, ended over 0.05 eV a cell above or below the first in 3 of 78 plain overlayers, and in 33 of 76 rebuilt layers. Those 33 differed by a median 3% of the mean reaction energy (0.04 eV), and four by over 10%. On the same structures and one k-point, VASP differed from our DFT code by a mean 0.7% in both 173 reaction energies (0.01 eV) and 100 removal energies (0.03 eV). Lower structures can still have been missed. A rebuilt layer's shift of levels depends on the structure that its search ended in, which all the methods share. In 76 such layers a second search moved it by a mean 22% (0.24 eV) in r²SCAN+rVV10, and by up to 2 eV, with a change of sign. It moved 78 plain overlayers' shifts by a mean 4%, and seven of those by 0.05 to 0.5 eV.", "lowest_structure_in_r²SCAN+rVV10": "Back bonds broken in the cell: 23. Added atoms that lie beneath a neighbour: 1. Atoms other than H, N, O, S and halogens that lie over 1.2 Å from the starting places that they best match: 14 Si (up to 3.4 Å; 4 lifted by over 1.5 Å, and at most 2.0). With so many moved, another matching of the atoms could give far fewer broken and new bonds. New bonds among the surface's own atoms: 8 Si–Si.", "reaction_energies_eV (negative is downhill)": [{"reaction": "1/2 F₂(g) → F(surface)", "mean_from_the_starting_surface": {"r²SCAN+rVV10": -4.41, "RPBE": -3.9, "rev-vdW-DF2": -4.16, "HSE06": -4.28}, "methods_on_its_sign": "they agree", "mean_from_24_to_30_in_the_cell": {"r²SCAN+rVV10": -4.23, "RPBE": -3.53, "rev-vdW-DF2": -3.98, "HSE06": -3.99}}, {"reaction": "F(g) → F(surface)", "mean_from_the_starting_surface": {"r²SCAN+rVV10": -5.27, "RPBE": -4.88, "rev-vdW-DF2": -5.34, "HSE06": -5.05}, "methods_on_its_sign": "they agree"}, {"reaction": "HF(g) → F(surface) + 1/2 H₂(g)", "mean_from_the_starting_surface": {"r²SCAN+rVV10": -1.6, "RPBE": -1.2, "rev-vdW-DF2": -1.45, "HSE06": -1.37}, "methods_on_its_sign": "they agree"}], "taking_off_an_atom": {"about": "The energy to take one atom of the surface into the gas, alone or with ligands from within 5 Å. PET-MAD-S ranked up to 12 unlike atoms that have enough within that reach, mostly with only their own and the nearest others, and DFT relaxed what the easiest of those left behind. That had no further search, so each value is an upper bound on its reaction's energy in this cell. A lone atom was taken from a modified site. Bonds and moves are net changes, since a like atom can drop into the hole. Only these products were tried.", "from_this_surface": [{"leaves_as": "SiF₃(g)", "its_unpaired_electrons_in_r²SCAN+rVV10": 1, "energy_eV": {"r²SCAN+rVV10": 2.9, "RPBE": 1.7, "rev-vdW-DF2": 2.73, "HSE06": 2.38}, "methods_on_the_sign": "they agree", "bonds_cut": {"Si–Si": 1, "Si–F": 2}, "net_bonds_gained_by_the_rest": {"Si–F": 1}, "its_ligands": "It had 3 of its 3 ligands, but by the net change it left 1 of those behind, and took 1 from other atoms.", "atoms_tried": 12, "largest_move_of_the_rest_Å": 1.89}, {"leaves_as": "SiF₂(g)", "its_unpaired_electrons_in_r²SCAN+rVV10": 0, "energy_eV": {"r²SCAN+rVV10": 2.36, "RPBE": 1.12, "rev-vdW-DF2": 1.83, "HSE06": 1.77}, "methods_on_the_sign": "they agree", "bonds_cut": {"Si–Si": 1, "Si–F": 1}, "net_bonds_gained_by_the_rest": {"Si–F": 1}, "its_ligands": "It had 2 of its 2 ligands already.", "atoms_tried": 12, "largest_move_of_the_rest_Å": 1.91}, {"leaves_as": "SiF₄(g)", "its_unpaired_electrons_in_r²SCAN+rVV10": 0, "energy_eV": {"r²SCAN+rVV10": 1.59, "RPBE": 0.17, "rev-vdW-DF2": 1.27, "HSE06": 0.87}, "methods_on_the_sign": "they agree", "bonds_cut": {"Si–Si": 1, "Si–F": 3}, "net_bonds_gained_by_the_rest": {"Si–F": 1, "Si–Si": 1}, "its_ligands": "It had 3 of its 4 ligands, but by the net change it left 1 of those behind, and took 2 from other atoms.", "atoms_tried": 12, "largest_move_of_the_rest_Å": 1.84}], "from_the_starting_surface": [{"leaves_as": "Si(g)", "its_unpaired_electrons_in_r²SCAN+rVV10": 2, "energy_eV": {"r²SCAN+rVV10": 5.23, "RPBE": 4.85, "rev-vdW-DF2": 5.2, "HSE06": 5.11}, "methods_on_the_sign": "they agree", "bonds_cut": {"Si–Si": 4}, "atoms_tried": 5, "largest_move_of_the_rest_Å": 0.53}]}, "the_modified_layer": {"about": "All in r²SCAN+rVV10, as means over each group. For the surface's own atoms, two numbers are the values before and after the modification. Bonds are judged by distance. A back bond joins two of the starting surface's atoms, other than H and terminal groups, and counts as broken once it's 25% longer or another atom has gone into it. ICOHP (more negative for a stronger covalent bond, and not a bond energy) and the bond order ICOBI come from our DFT code's own, still provisional projection, and compare only between bonds of the same elements. Bader's charges are left out where their basins are in doubt. Löwdin's depend on the projection, and show only trends.", "added_atoms": [{"atoms": "29 F, bonded to 1 Si", "height_over_those_Å": 0.54, "Bader_charge_e": -0.87, "Löwdin_charge_e": -0.46, "F–Si": {"length_Å": 1.585, "range_Å": [1.56, 1.65], "ICOHP_eV": -8.61, "ICOBI": 0.68}}, {"atoms": "1 F, bonded to 1 Si, with at least one of those over 0.6 Å above it", "height_over_those_Å": -0.62, "Bader_charge_e": -0.89, "Löwdin_charge_e": -0.48, "F–Si": {"length_Å": 1.593, "ICOHP_eV": -8.47, "ICOBI": 0.64}}], "lowest_and_highest_added_atom_over_the_starting_top_Å": [-2.13, 2.42], "mean_distance_to_the_nearest_like_added_atom_Å": {"F": 2.54}, "the_surface's_atoms": [{"atoms": "4 Si, bonded to 1 F of the added atoms", "rise_Å": -0.19, "Bader_charge_e": [0.05, 0.74], "change_of_Löwdin_charge_e": 0.59, "back_bonds_an_atom": {"before": 4.0, "kept": 3.0, "broken": 1.0}, "kept_back_bonds": {"to": "Si", "length_Å": [2.405, 2.373], "ICOHP_eV": [-5.21, -5.58], "ICOBI": [0.886, 0.9]}}, {"atoms": "1 Si, bonded to 2 F of the added atoms", "rise_Å": 1.29, "Bader_charge_e": [0.05, 1.6], "change_of_Löwdin_charge_e": 1.18, "back_bonds_an_atom": {"before": 4.0, "kept": 2.0, "broken": 2.0}, "kept_back_bonds": {"to": "Si", "length_Å": [2.403, 2.349], "ICOHP_eV": [-5.29, -5.93], "ICOBI": [0.906, 0.879]}}, {"atoms": "4 Si, bonded to 3 F of the added atoms", "rise_Å": 1.2, "Bader_charge_e": [0.11, null], "change_of_Löwdin_charge_e": 1.58, "back_bonds_an_atom": {"before": 4.0, "kept": 1.0, "broken": 3.0}, "kept_back_bonds": {"to": "Si", "length_Å": [2.453, 2.327], "ICOHP_eV": [-4.54, -6.2], "ICOBI": [0.866, 0.869]}}, {"atoms": "4 lifted Si, bonded to 3 F of the added atoms", "rise_Å": 1.88, "Bader_charge_e": [0.28, null], "change_of_Löwdin_charge_e": 1.84, "back_bonds_an_atom": {"before": 3.2, "kept": 0.2, "broken": 3.0, "new": {"Si": 0.8}}, "kept_back_bonds": {"to": "Si", "length_Å": [2.403, 2.317], "ICOHP_eV": [-5.29, -6.23], "ICOBI": [0.906, 0.872]}}], "broken_back_bonds_in_the_cell": 23}, "levels_eV": {"about": "The edges are the highest filled and lowest empty levels on the mesh, from the vacuum over the top face. The whole slab's are often states of its untreated back, so the upper half's take only levels with a third or more of their weight above about the starting slab's middle, and can jump by 1 eV or more as a level crosses that share. They are a thin slab's, which may be surface states, and aren't the bulk's ionisation energy or electron affinity.", "edges": {"r²SCAN+rVV10": {"before": {"whole_slab": [-5.07, -4.35], "upper_half": [-5.07, -4.35]}, "after": {"whole_slab": [-6.51, -5.19], "upper_half": [-6.91, -5.19]}}, "HSE06": {"before": {"whole_slab": [-5.21, -4.15], "upper_half": [-5.21, -4.15]}, "after": {"whole_slab": [-6.87, -5.14], "upper_half": [-7.28, -5.14]}}}, "rise_of_the_vacuum_level_over_the_held_atoms'_potential": {"r²SCAN+rVV10": 1.22, "RPBE": 1.19, "rev-vdW-DF2": 1.26, "HSE06": 1.42}}, "other_structures": {"others_that_r²SCAN+rVV10_relaxed_to_within_0.01_to_0.2_eV_a_cell": 3}, "structure": {"about": "Relaxed in r²SCAN+rVV10, in Cartesian Å, and without its 38 deepest atoms.", "cell": [[13.315, 0.0, 0.0], [-6.657, 11.531, 0.0], [0.0, 0.0, 29.0]], "added": ["F -4.04 7.15 14.15", "F -0.06 9.29 13.84", "F 2.61 10.30 13.83", "F 2.98 0.55 13.66", "F 4.38 5.36 13.64", "F 4.68 2.49 13.61", "F 0.02 0.91 13.60", "F -1.18 3.16 13.56", "F 5.10 9.91 13.47", "F 6.85 4.83 13.41", "F 3.45 7.97 13.36", "F 6.12 7.24 13.36", "F 9.68 4.82 13.28", "F -2.52 9.36 13.23", "F 2.20 2.92 13.22", "F -1.76 6.55 13.14", "F 10.84 1.04 13.12", "F -1.09 11.47 13.07", "F 0.64 4.98 12.70", "F 7.80 9.37 12.69", "F 8.06 2.60 12.53", "F 0.94 7.45 12.19", "F 8.10 0.17 11.81", "F 2.64 5.78 11.36", "F -3.93 10.41 11.00", "F 10.66 4.31 10.87", "F 9.62 1.78 10.67", "F 8.33 4.19 10.00", "F 1.65 3.76 9.85", "F 1.69 7.72 9.60"], "others": ["Si -3.33 6.34 13.01", "Si 3.66 9.49 13.00", "Si 3.38 1.90 12.95", "Si 5.70 5.78 12.91", "Si 12.23 1.76 12.88", "Si -1.09 9.90 12.83", "Si 1.08 5.99 11.58", "Si 8.16 1.67 11.28", "Si -4.99 9.21 11.21", "Si -3.90 7.14 10.87", "Si 3.56 9.71 10.68", "Si 3.61 1.73 10.64", "Si 5.59 5.75 10.59", "Si -0.71 1.79 10.57", "Si -0.80 9.59 10.54", "Si 7.82 5.72 9.77", "Si 4.91 3.57 9.75", "Si -1.59 3.86 9.74", "Si 4.90 7.92 9.73", "Si 1.46 2.13 9.72", "Si -1.84 7.57 9.72", "Si 5.07 11.28 9.71", "Si 1.41 9.34 9.69", "Si -0.20 5.77 9.66", "Si 5.07 0.15 9.66", "Si 6.68 9.52 9.59", "Si 6.65 1.92 9.56", "Si 0.93 5.78 7.52", "Si 11.08 3.80 7.47", "Si 4.45 3.86 7.45", "Si 11.14 0.00 7.43", "Si 4.43 7.67 7.43", "Si 7.67 9.59 7.42", "Si 7.67 1.95 7.42", "Si 7.80 5.82 7.41", "Si -2.20 7.74 7.41", "Si -2.20 11.52 7.40", "Si 1.18 1.91 7.39", "Si 1.17 9.67 7.37", "Si 3.23 5.76 6.74", "Si 9.94 1.91 6.70", "Si -3.39 9.61 6.68", "Si -3.29 5.77 6.65", "Si -0.02 3.82 6.62", "Si 3.39 9.62 6.62", "Si 3.39 1.93 6.61", "Si 0.00 7.74 6.61", "Si 6.65 3.90 6.61", "Si 0.02 0.02 6.60"]}, "run_times": ["r²SCAN+rVV10 relaxation of the starting surface in our DFT code, with other functionals' single points (87 atoms): 509 s on 16 vCPUs (AMD EPYC).", "r²SCAN+rVV10 relaxations of a gas in our DFT code, with other functionals' single points, 8 runs (1 to 5 atoms): 29 to 1,851 s each on 8 vCPUs (AMD EPYC).", "r²SCAN+rVV10 relaxations with the treatment undone, in our DFT code (87 atoms): 592 s on 16 vCPUs (AMD EPYC 9755).", "r²SCAN+rVV10 relaxations of the surfaces that products leave behind, in our DFT code, with other functionals' single points (86 atoms): 1,273 s on 16 vCPUs (AMD EPYC).", "HSE06 single points in our DFT code, from r²SCAN+rVV10's states, 3 runs (87 to 117 atoms): 59 to 137 s each on one H100.", "basin hopping on the learned potentials PET-MAD-XS and PET-MAD-S (1.6), 2 runs (117 atoms): 2,915 to 3,677 s each on 16 vCPUs (AMD EPYC).", "random changes to structures, with no calculation: 11 s on 4 vCPUs (Intel Xeon).", "relaxations with a learned potential, and not DFT (117 atoms): 17 s on one shared H100.", "r²SCAN+rVV10 relaxations of a coverage's candidates in our DFT code, with other functionals' single points (117 atoms): 3,443 s on 16 vCPUs (AMD EPYC).", "r²SCAN+rVV10 relaxations of the surfaces that products leave behind, in our DFT code, with other functionals' single points, 2 runs (113 to 114 atoms): 1,772 to 3,712 s each on 32 vCPUs (AMD EPYC, AMD EPYC 9755)."]}